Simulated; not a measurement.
{"material": "P-6m2 TaN(10-10) on Pnma NiSi(111)", "family": "joints between two conductors", "design": {"substrate": "NiSi", "film": "TaN P-6m2", "fit": 1}, "method": "One abrupt interface between two stoichiometric slabs in vacuum, at 0 K, with the film strained to the substrate. Indices are on the axes of each space group's standard setting. Each crystal was relaxed beforehand in r²SCAN+rVV10 in VASP. The learned potential PET-MAD ranked its faces and endings, and with D3 chose the arrangement, and but for magnetic metals and some other magnets set the film's thinning and inner displacements and each slab's far face, which DFT holds as they are. r²SCAN+rVV10 in our DFT code (PAW, 480 eV, dipole correction) relaxed up to 6 Å on each side of the interface, and the same atoms of each slab alone, for up to three pairs of endings. The values are those of the pair with the highest work of separation less the cost of its two cuts, which is the potential's less what the bare slabs gain in DFT.", "check_against_measurements": {"summary": "The works were compared with published values for 30 pairs. The 6 pairs of solid elements, whose values rest on estimated surface energies, were 0.27 J/m² off (root mean square), but the 24 of a metal on a carbide, nitride or boride, mostly measured as liquid drops and then raised by 28% (the median by which the solid metals' calculated surface energies exceed their liquids' measured surface tensions), were 1.3 J/m² too high on average, and their differences hardly beat predicting none (1.15 against 1.26 J/m²). The work functions of 41 faces, nearly all of elements, were 0.31 eV off, and 0.11 eV too low on average. Works between other compounds, and the distance, are unchecked. About a fifth of the library was added after this comparison: most of its magnets, ordered alloys and semimetals, every crystal of over 24 atoms, and those with Pr, Nd or a noble gas.", "properties": {"work of separation": {"bar": "missed, with an error in a change of 1.18 J/m², against a bar of 0.45 and 1.44 for predicting no change", "least_change_taken_as_resolved": "1.45 J/m²"}, "contact potential": {"bar": "missed, with an error in a change of 0.41 eV, against a bar of 0.30 and 0.82 for predicting no change", "least_change_taken_as_resolved": "0.45 eV"}}}, "warnings": ["Nothing tests how far the two crystals would react in time, or whether this interface could be grown. Other faces, endings or oxygen contents can give very different values."], "caution": "Some of these results are doubtful; see the notes after them.", "substrate": {"formula": "NiSi", "space_group": "Pnma", "lattice_lengths_A": [5.109, 3.329, 5.567], "face": "(111)", "cells_in_the_ending": 1, "outer_planes_before_relaxing": "Ni₂, NiSi at 1.1 Å, NiSi₂ at 1.4 Å, Si at 1.8 Å", "on_the_relaxed_bare_face": "each element's outermost atom lies at a depth of 0.0 Å for Ni and 0.7 Å for Si", "bare_work_function_eV": 4.52}, "film": {"formula": "TaN", "space_group": "P-6m2", "lattice_lengths_A": [2.931, 2.931, 2.881], "face": "(10-10)", "cells_in_the_ending": 1, "outer_planes_before_relaxing": "N, Ta at 0.8 Å, N at 2.5 Å", "on_the_relaxed_bare_face": "each element's outermost atom lies at a depth of 0.0 Å for N and 0.6 Å for Ta", "note": "The lattice lengths are the unstrained crystal's, and the bare levels the strained film's.", "bare_work_function_eV": 5.42}, "fit": "9 cells of TaN(10-10) on 2 of NiSi(111), with [1-216] along [01-1], in 75.9 Å² and 170 atoms; the film is strained by +1.4% and −1.4% in the plane and +0.0% along its normal", "values": {"work_of_separation_J_per_m2": 2.28, "shortest_distance_across_A": 1.79, "contact_potential_eV": 0.9}, "standard_errors": {}, "definitions": {"work_of_separation_J_per_m2": "The energy to part the interface into two relaxed slabs, with the film still strained.", "shortest_distance_across_A": "The shortest distance between an atom of the substrate and one of the film.", "contact_potential_eV": "The film's work function less the substrate's, on the bare faces that join."}, "search": ["the learned potential PET-MAD, with D3's dispersion, relaxed 30 placings of 3 pairs of endings, and has a work of separation of 2.29 J/m² for this one", "NiSi ends, before relaxing and in one cell of its face, in Ni₂, NiSi at 1.1 Å, NiSi₂ at 1.4 Å, Si at 1.8 Å", "TaN ends, before relaxing and in one cell of its face, in N, Ta at 0.8 Å, N at 2.5 Å"], "other_endings": ["in the same DFT with NiSi ending in Ni, NiSi at 0.8 Å, NiSi₂ at 1.2 Å, Si at 1.5 Å (the cut goes through a plane of Ni₂, and leaves it partly filled, with Ni), which ranks 0.14 J/m² behind: contact potential +0.65 eV and work of separation 2.03 J/m², with a bare work function of 4.77 eV for NiSi and N–Si nearest across (its joined cell's furthest atom, of Ni, moved 0.92 Å)", "in the same DFT with NiSi ending in NiSi, NiSi₂ at 0.4 Å, Si at 0.8 Å, Ni₂ at 1.6 Å, which ranks 0.19 J/m² behind: contact potential +0.58 eV and work of separation 2.09 J/m², with a bare work function of 4.84 eV for NiSi and N–Si nearest across (its joined cell's furthest atom, of Si, moved 1.63 Å; less sure, for a rearranged joined cell)"], "bonding": "shortest distance across 1.79 Å (N–Si, the film's atom first); contacts within 1.17 times their covalent radii and 0.7 Å of both atoms' shortest: N–Si 4.0 per nm² at 1.79–1.83 Å, N–Ni 7.9 per nm² at 1.89–2.18 Å, Ta–Ni 1.3 per nm² at 2.65 Å", "structure": {"cell_A": [[-1.817, 6.226, 0.0], [-10.378, -6.226, 0.0], [0.0, 0.0, 38.4]], "symbols": "Si Ni Si Si Ni Si Ni Ni Si Ni Si Si Ni Si Ni Ni Si Ni Si Si Ni Si Ni Ni Si Ni Si Si Ni Si Ni Ni Si Ni Si Si Ni Si Ni Ni Si Ni Si Si Ni Si Ni Ni Si Ni Si Si Ni Si Ni Ni Si Ni Si Si Ni Si Ni Ni Si Ni Si Si Ni Si Ni Ni Si Ni Si Si Ni Si Ni Ni Ta N Ta N Ta N Ta N Ta N Ta N Ta N Ta N Ta N Ta N Ta N Ta N Ta N Ta N Ta N Ta N Ta N Ta N Ta N Ta N Ta N Ta N Ta N Ta N Ta N Ta N Ta N Ta N Ta N Ta N Ta N Ta N Ta N Ta N Ta N Ta N Ta N Ta N Ta N Ta N Ta N Ta N Ta N Ta N Ta N", "substrate_atoms": 80, "positions_from_the_learned_potential_A": [[-3.02, 2.71, 7.44], [-1.38, 1.14, 7.64], [-2.98, -0.51, 7.61], [-5.32, 0.24, 7.63], [-2.57, 4.87, 7.89], [-5.01, -2.79, 8.02], [-4.67, 3.71, 8.75], [-3.71, 1.23, 9.07], [-1.45, 1.58, 9.82], [-5.86, 0.02, 9.99], [-2.97, 4.47, 10.13], [-3.6, -0.77, 10.17], [-5.0, -2.51, 10.38], [-5.11, 2.19, 10.53], [-2.88, 2.49, 11.3], [-1.91, 0.01, 11.54], [-5.76, 0.31, 12.27], [-4.05, -1.22, 12.48], [-1.18, 3.25, 12.62], [-3.62, 4.25, 12.68], [-5.03, 2.49, 12.82], [-3.32, 0.96, 13.03], [-1.09, 1.27, 13.74], [-1.91, 5.03, 14.05], [-3.96, -0.96, 14.8], [-4.02, 3.81, 14.98], [-5.47, 1.93, 15.11], [-1.84, 3.01, 15.09], [-3.26, 1.27, 15.26], [-1.47, -0.16, 15.56], [-5.4, -0.09, 16.29], [-6.1, 3.59, 16.46], [-4.0, 4.43, 17.21], [-2.31, 2.76, 17.33], [-3.66, 0.95, 17.48], [-5.89, 0.86, 18.41], [-1.53, 0.29, 17.96], [-1.65, 4.81, 18.15], [-4.13, -1.13, 18.38], [-4.61, 2.78, 18.48], [-7.3, -3.52, 7.44], [-7.48, 1.14, 7.64], [-9.07, -0.51, 7.61], [-11.41, 0.24, 7.63], [-6.85, -1.36, 7.89], [-11.11, -2.79, 8.02], [-8.95, -2.52, 8.75], [-9.81, 1.23, 9.07], [-7.55, 1.58, 9.82], [-11.95, 0.02, 9.99], [-7.25, -1.76, 10.13], [-9.7, -0.77, 10.17], [-11.1, -2.51, 10.38], [-9.39, -4.03, 10.53], [-7.16, -3.74, 11.3], [-8.01, 0.01, 11.54], [-10.04, -5.92, 12.27], [-10.15, -1.22, 12.48], [-5.46, -2.98, 12.62], [-7.9, -1.98, 12.68], [-9.31, -3.74, 12.82], [-9.42, 0.96, 13.03], [-7.19, 1.23, 13.72], [-6.19, -1.23, 14.02], [-10.03, -0.88, 14.76], [-8.31, -2.48, 14.94], [-9.77, -4.19, 15.09], [-6.0, -3.25, 15.12], [-9.33, 1.27, 15.33], [-7.58, -0.35, 15.57], [-11.45, 0.12, 16.41], [-10.64, -2.29, 16.43], [-7.66, -3.18, 17.06], [-7.72, 1.33, 17.22], [-9.39, -0.52, 17.41], [-10.44, -4.25, 17.51], [-7.18, -1.07, 18.1], [-5.58, -2.93, 18.36], [-9.27, -2.54, 18.51], [-8.37, -4.91, 18.32], [-3.76, 0.88, 30.96], [-1.73, 0.88, 30.12], [-2.71, 1.91, 28.44], [-0.68, 1.91, 27.59], [-3.77, 0.88, 25.91], [-1.73, 0.88, 25.06], [-2.71, 1.92, 23.36], [-0.68, 1.91, 22.5], [-1.67, 2.92, 20.77], [-1.71, 0.84, 20.04], [-5.87, -1.19, 30.96], [-3.83, -1.2, 30.12], [-4.82, -0.16, 28.44], [-2.79, -0.16, 27.59], [-5.87, -1.2, 25.91], [-3.84, -1.2, 25.06], [-4.82, -0.16, 23.37], [-2.77, -0.16, 22.53], [-3.75, 0.88, 20.81], [-3.85, -1.17, 20.25], [-7.97, -3.27, 30.96], [-5.94, -3.27, 30.12], [-6.92, -2.24, 28.44], [-4.89, -2.24, 27.59], [-7.98, -3.27, 25.91], [-5.94, -3.27, 25.06], [-6.93, -2.24, 23.37], [-4.9, -2.23, 22.56], [-5.88, -1.2, 20.82], [-5.92, -3.28, 20.1], [-10.08, -5.35, 30.96], [-9.86, 0.88, 30.12], [-9.03, -4.31, 28.44], [-8.81, 1.91, 27.59], [-10.08, -5.35, 25.91], [-9.86, 0.88, 25.06], [-9.03, -4.32, 23.35], [-8.81, 1.9, 22.54], [-7.99, -3.28, 20.82], [-9.86, 0.87, 20.14], [-3.62, 5.03, 30.96], [-1.59, 5.03, 30.12], [-0.75, -0.16, 28.44], [-10.92, -0.16, 27.59], [-3.63, 5.03, 25.91], [-1.59, 5.03, 25.06], [-0.75, -0.16, 23.35], [-10.93, -0.16, 22.51], [-10.07, -5.35, 20.76], [-1.57, 4.98, 19.96], [-5.72, 2.96, 30.96], [-3.69, 2.96, 30.12], [-4.67, 3.99, 28.44], [-2.64, 3.99, 27.59], [-5.73, 2.95, 25.91], [-3.69, 2.95, 25.06], [-4.67, 3.99, 23.37], [-2.64, 3.99, 22.51], [-3.62, 5.04, 20.78], [-3.73, 2.96, 20.17], [-7.83, 0.88, 30.96], [-5.79, 0.88, 30.12], [-6.78, 1.91, 28.44], [-4.75, 1.91, 27.59], [-7.83, 0.88, 25.91], [-5.8, 0.88, 25.06], [-6.78, 1.91, 23.38], [-4.74, 1.91, 22.55], [-5.71, 2.97, 20.88], [-5.83, 0.87, 20.18], [-9.93, -1.19, 30.96], [-7.9, -1.2, 30.12], [-8.88, -0.16, 28.44], [-6.85, -0.16, 27.59], [-9.94, -1.2, 25.91], [-7.9, -1.2, 25.06], [-8.89, -0.16, 23.36], [-6.86, -0.16, 22.54], [-7.86, 0.85, 20.82], [-7.87, -1.2, 20.07], [-1.66, 2.96, 30.96], [-10.0, -3.27, 30.12], [-10.99, -2.24, 28.44], [-8.96, -2.24, 27.59], [-1.66, 2.95, 25.91], [-10.01, -3.27, 25.06], [-10.99, -2.24, 23.35], [-8.96, -2.24, 22.53], [-9.92, -1.21, 20.8], [-10.0, -3.24, 20.15]], "relaxed_positions_A": [[-3.02, 2.71, 7.44], [-1.38, 1.14, 7.64], [-2.98, -0.51, 7.61], [-5.32, 0.24, 7.63], [-2.57, 4.87, 7.89], [-5.01, -2.79, 8.02], [-4.67, 3.71, 8.75], [-3.71, 1.23, 9.07], [-1.45, 1.58, 9.82], [-5.86, 0.02, 9.99], [-2.97, 4.47, 10.13], [-3.6, -0.77, 10.17], [-5.0, -2.51, 10.38], [-5.11, 2.19, 10.53], [-2.88, 2.49, 11.3], [-1.91, 0.01, 11.54], [-5.76, 0.31, 12.27], [-4.05, -1.22, 12.48], [-1.18, 3.25, 12.62], [-3.62, 4.25, 12.68], [-5.03, 2.49, 12.82], [-3.32, 0.96, 13.03], [-1.08, 1.27, 13.75], [-1.9, 5.05, 14.04], [-3.97, -0.93, 14.8], [-4.03, 3.83, 14.97], [-5.46, 1.95, 15.14], [-1.84, 3.03, 15.1], [-3.25, 1.29, 15.26], [-1.48, -0.17, 15.57], [-5.41, -0.05, 16.29], [-6.11, 3.64, 16.45], [-4.02, 4.43, 17.24], [-2.31, 2.77, 17.35], [-3.65, 0.95, 17.49], [-5.83, 0.76, 18.47], [-1.5, 0.3, 17.99], [-1.64, 4.8, 18.17], [-4.16, -1.12, 18.43], [-4.67, 2.77, 18.48], [-7.3, -3.52, 7.44], [-7.48, 1.14, 7.64], [-9.07, -0.51, 7.61], [-11.41, 0.24, 7.63], [-6.85, -1.36, 7.89], [-11.11, -2.79, 8.02], [-8.95, -2.52, 8.75], [-9.81, 1.23, 9.07], [-7.55, 1.58, 9.82], [-11.95, 0.02, 9.99], [-7.25, -1.76, 10.13], [-9.7, -0.77, 10.17], [-11.1, -2.51, 10.38], [-9.39, -4.03, 10.53], [-7.16, -3.74, 11.3], [-8.01, 0.01, 11.54], [-10.04, -5.92, 12.27], [-10.15, -1.22, 12.48], [-5.46, -2.98, 12.62], [-7.9, -1.98, 12.68], [-9.31, -3.74, 12.82], [-9.42, 0.96, 13.03], [-7.18, 1.25, 13.72], [-6.19, -1.23, 14.0], [-10.03, -0.87, 14.77], [-8.3, -2.44, 15.02], [-9.75, -4.17, 15.1], [-6.01, -3.23, 15.12], [-9.34, 1.29, 15.35], [-7.57, -0.29, 15.53], [-11.46, 0.11, 16.4], [-10.63, -2.28, 16.45], [-7.58, -3.25, 17.15], [-7.7, 1.22, 17.29], [-9.33, -0.57, 17.4], [-10.42, -4.25, 17.51], [-7.1, -1.15, 18.16], [-5.47, -3.04, 18.4], [-9.25, -2.58, 18.52], [-8.38, -4.99, 18.34], [-3.76, 0.85, 30.98], [-1.73, 0.85, 30.15], [-2.71, 1.89, 28.46], [-0.68, 1.88, 27.61], [-3.77, 0.85, 25.93], [-1.73, 0.85, 25.09], [-2.7, 1.89, 23.39], [-0.68, 1.88, 22.52], [-1.67, 2.89, 20.79], [-1.71, 0.81, 20.1], [-5.86, -1.22, 30.98], [-3.83, -1.22, 30.15], [-4.82, -0.19, 28.46], [-2.78, -0.19, 27.61], [-5.87, -1.23, 25.93], [-3.84, -1.23, 25.09], [-4.81, -0.19, 23.4], [-2.77, -0.18, 22.55], [-3.74, 0.85, 20.85], [-3.85, -1.21, 20.29], [-7.97, -3.3, 30.98], [-5.94, -3.3, 30.15], [-6.92, -2.27, 28.46], [-4.89, -2.27, 27.61], [-7.98, -3.3, 25.93], [-5.94, -3.3, 25.09], [-6.93, -2.27, 23.4], [-4.9, -2.26, 22.58], [-5.87, -1.23, 20.87], [-5.91, -3.31, 20.14], [-10.07, -5.37, 30.98], [-9.86, 0.85, 30.15], [-9.02, -4.34, 28.46], [-8.81, 1.88, 27.61], [-10.08, -5.38, 25.93], [-9.86, 0.85, 25.09], [-9.03, -4.34, 23.38], [-8.8, 1.88, 22.54], [-7.98, -3.31, 20.84], [-9.87, 0.85, 20.18], [-3.62, 5.0, 30.98], [-1.58, 5.0, 30.15], [-0.75, -0.19, 28.46], [-10.91, -0.19, 27.61], [-3.62, 5.0, 25.93], [-1.59, 5.0, 25.09], [-0.75, -0.19, 23.37], [-10.93, -0.19, 22.52], [-10.07, -5.37, 20.8], [-1.57, 4.96, 19.99], [-5.72, 2.93, 30.98], [-3.69, 2.93, 30.15], [-4.67, 3.96, 28.46], [-2.64, 3.96, 27.61], [-5.73, 2.92, 25.93], [-3.69, 2.92, 25.09], [-4.67, 3.97, 23.4], [-2.63, 3.97, 22.51], [-3.63, 5.0, 20.82], [-3.73, 2.92, 20.21], [-7.82, 0.85, 30.98], [-5.79, 0.85, 30.15], [-6.78, 1.89, 28.46], [-4.75, 1.88, 27.61], [-7.83, 0.85, 25.93], [-5.8, 0.85, 25.09], [-6.78, 1.88, 23.4], [-4.74, 1.88, 22.57], [-5.7, 2.93, 20.92], [-5.81, 0.84, 20.25], [-9.93, -1.22, 30.98], [-7.9, -1.22, 30.15], [-8.88, -0.19, 28.46], [-6.85, -0.19, 27.61], [-9.94, -1.23, 25.93], [-7.9, -1.23, 25.09], [-8.89, -0.19, 23.39], [-6.86, -0.19, 22.56], [-7.85, 0.82, 20.84], [-7.88, -1.24, 20.15], [-1.66, 2.93, 30.98], [-10.0, -3.3, 30.15], [-10.98, -2.27, 28.46], [-8.95, -2.27, 27.61], [-1.66, 2.92, 25.93], [-10.01, -3.3, 25.09], [-10.99, -2.27, 23.37], [-8.95, -2.26, 22.55], [-9.92, -1.24, 20.82], [-10.0, -3.27, 20.2]], "largest_force_eV_per_A": 0.066}, "notes_on_the_results": {"warnings": ["The joined cell has rearranged, moving an atom of Si in NiSi by 1.6 Å, and another search could end elsewhere."]}, "run_times": ["structure search with the learned potential PET-MAD and D3 (170 atoms): 451 s on 16 vCPUs (AMD EPYC).", "r²SCAN+rVV10 relaxation of a slab in our DFT code, 7 runs (80 to 170 atoms): 107 to 825 s each on 16 vCPUs (AMD EPYC, Intel Xeon).", "r²SCAN+rVV10 single point of a slab in our DFT code, 3 runs (170 atoms): 236 to 466 s each on 60 vCPUs (AMD EPYC, Intel Xeon).", "r²SCAN+rVV10 single point of a slab in our DFT code, 4 runs (80 to 90 atoms): 97 to 105 s each on 16 vCPUs (AMD EPYC, Intel Xeon)."]}